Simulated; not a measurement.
{"formula": "Nb5Fe4Si4", "space_group": "I4/m", "property": "Bader charges", "method": {"name": "r²SCAN, with Bader's analysis of the density", "program": "our DFT code", "known_error": "In our tests on over 100 crystals, our DFT code's and VASP's mean charges of an element differed by 0.01 e in the median, and by about 0.3 e at most, in perchlorates, where our DFT code's match a calculation with all the electrons."}, "notes": ["Sites are numbered by element in the order of the structure's list, and are given only where an element's atoms differ by 0.05 e or more.", "A Bader charge is not an oxidation state: in a salt it's usually smaller, and in an alloy it also counts how the atoms share the space.", "Our own script averages the atoms' charges, and gives any maximum of the density on a bond between two like atoms of a non-metal or metalloid to those atoms.", "Electrons between the atoms, as in an electride, count as an atom's unless the density has a maximum there.", "The remaining notes are on the crystal's structure and ground state.", "r²SCAN puts the magnetic metals Cr, Fe and Co too low in energy beside many of their compounds, so one that has been made can seem unstable, most of all where that element is among its competing phases.", "r²SCAN can give a metal moments that are too large, or that the real one lacks, and can choose the wrong order."], "caution": "The crystal's structure or ground state is in some doubt; see the notes after the results.", "structure": {"cell": {"a": 10.414, "c": 3.452}, "sites": [["Nb", "2a", 0, 0, 0], ["Nb", "8h", 0.3002, 0.3721, 0], ["Fe", "8h", 0.099, 0.5831, 0], ["Si", "8h", 0.0603, 0.2496, 0]], "relaxed_in": "r²SCAN", "starting_structure": "a guess, made by putting other elements into another crystal's structure, and relaxing or resizing it with learned potentials"}, "values": {"mean_charges_e": {"Nb": 0.87, "Fe": -0.04, "Si": -1.06}, "charges_of_unlike_sites_e": {"Nb1": 0.65, "Nb2": 0.93}, "mean_basin_volumes_Å3": {"Nb": 15.0, "Fe": 12.0, "Si": 16.1}}, "ground_state": {"method": "r²SCAN", "program": "our DFT code", "energy_above_hull_meV_per_atom": 16, "magnetic_order": "antiferromagnetic", "kind_of_order_is_decided_in_this_method": false}, "notes_on_the_results": {"notes": ["The remaining notes are on the crystal's structure and ground state.", "The magnetic order is undecided, since the lowest states are too close to rank with confidence."]}, "run_times": {"this_property": ["Our DFT code, r²SCAN single point with Bader charges (26 atoms, 324 k-points, spin-polarised): 2.1 min on 16 vCPUs (AMD EPYC)."]}}